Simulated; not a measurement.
{"property": "core-level binding energies and their shifts (XPS)", "surface": "α-cristobalite SiO₂(101) with 4.9 single silanols per nm²", "species": "ScCp3 (tris(cyclopentadienyl)scandium), adsorbed whole. Its Sc is bonded to 1 O of the surface. Within the adsorbate 2 Sc–C bonds opened.", "structure_from": "r²SCAN+rVV10 in our DFT code relaxed it, after a search with a learned potential. It's the lowest structure found in which the adsorbate stays whole, and its reactions, which may lead lower, weren't searched for. In that functional it lies at -1.23 eV from the clean slab and the free adsorbate.", "series": ["Core levels after adsorption of the compounds MCp3 on α-cristobalite SiO₂(101) with 4.9 single silanols per nm², changing the central atom M", "Core levels after adsorption of ScCp3 on the metals, nitrides and oxides that meet in selective deposition, changing the surface"], "slab": "The slab was cut from the bulk crystal, with two sheets of tetrahedra. Its lowest layers are held at the bulk's places, and their cut bonds are capped with H. Its top was annealed with the learned potential PET-MAD-S 1.6, and r²SCAN+rVV10 then chose among several forms. Here its cell has 64 O, 32 Si, 31 H, Sc and 15 C in all, on 1.63 nm², which makes 0.61 of the added species per nm².", "definition": "A binding energy is the energy that takes one electron out of that atom's core shell, with the other electrons relaxed and the nuclei held, as in the main line of an X-ray photoelectron spectrum (XPS). It counts from the clean face's vacuum level, with the substrate's own lines held where they are on the clean face, as spectra are aligned in practice. A measured spectrum counts from the sample's Fermi level, and so lies several eV lower, so it's the distances between the lines here, the substrate's included, that compare with one. A shift is this line less the other, so that a positive one is a higher binding energy. Its initial-state part is the change in the depth of the shell's Kohn–Sham level without a hole, and its final-state part is the rest, which is negative where the hole is better screened. Satellites, multiplets and vibrations are left out.", "method": "Plane-wave PAW DFT in VASP 6.6.1, in r²SCAN, HSE06 and PBEsol, all on that one structure, with a cutoff of 450 eV, real-space projectors, Gaussian smearing of 0.05 eV, the Γ point, and the Coulomb kernel cut off across the vacuum. The PAW files are O, Si_GW, H, Sc_sv and C. Each energy is the difference of two self-consistent total energies, with and without the hole (ΔSCF). The hole is spherical and has no spin, and the rest of the core is frozen. The runs have no spin. The electron leaves the slab. Our own classical correction turns the thin slab, with a hole in every cell, into a thick solid with one hole. It treats the hole as a charge in a layered dielectric (after Komsa and Pasquarello, Phys. Rev. Lett. 110, 095505, 2013), whose permittivity is the slab's own answer to a field in r²SCAN. With a hole the bands' fillings are held, with few or no empty bands, so VASP's warnings of too few bands and of their order are expected. The energy is minimised until a step gains under 3 meV, or for at most 16 steps (twice, if those still gain over 30), in PBEsol from the ground state's orbitals, and then in each other functional from the last one's. That aims at the state which grows out of the ground state, though where the hole pulls an empty level down, electrons can drift into it. Charges are Bader's, from critic2, and count the hole's own. They're only a rough guide to a shift, since a hole makes its atom's basin swell, and the border between two atoms of one element moves easily. So a species' gain of Bader electrons overstates what the hole draws from the slab, most of all where its atom is bonded to the surface. A bond here is a distance within about 0.4 Å of the sum of two covalent radii.", "scale": "The calculation gives only differences, so each functional is made to match one measured line of each element, which no shift depends on: Sc 2p3/2 at 398.3 eV from the Fermi level in scandium (as given by NIST Technical Note 1289), with HSE06 made to match r²SCAN on ScCp3 gas instead; C 1s at 290.84 eV in CH4 gas (as given by Wang and Chong, 2025); O 1s at 539.9 eV in H2O gas (as given by Ozaki et al., 2016); Si 2p3/2 at 107.1 eV in SiH4 gas (our estimate from the 107.3 eV that Ozaki et al., 2016 give for Si 2p, which we take for the doublet's centre). ", "known_errors": "Our lab check was on OH, water and small molecules on oxides, half of them on TiO₂. r²SCAN missed 14 measured shifts between two lines of one element in one sample by 0.30 eV on average, or 11% of their mean size (HSE06 by 0.31 eV and PBEsol by 0.29 eV), and by 1.1 at most, and had the right sign in 14 of the 14 of 0.2 eV or more. It missed 4 distances between lines of unlike elements by 0.34 eV on average, or 0.16% (HSE06 by 0.26 eV and PBEsol by 0.53 eV), and by 0.5 at most. That met our own marks. It had no case like this one, with such a species on this sort of substrate, so these values' errors may be larger. A transition metal's own line in a compound is less sure: r²SCAN missed 6 measured shifts of Ti, Cr, Fe and Co between gases by 0.45 eV on average, or 18% (HSE06 by 0.30 eV). The scale of Sc is set in a metallic crystal, and carries over to other materials less well. On such scales r²SCAN's binding energies of gases were off from measurements by -0.1 to +0.1 eV for Sn, -1.2 to -0.3 eV for Ti, -1.1 to -0.3 eV for Cr, +0.3 to +0.4 eV for Fe and +0.2 to +0.9 eV for Co (at most 0.3%), and no other element was tested. A distance between such a line and another element's has that error too, and shifts between like compounds should be surer. On the molecules by which we chose the PAW files, r²SCAN's shifts differed on average from those of all-electron PySCF, whose whole core relaxes, by 0.06 eV for Sc (3%; 3 molecules; 0.05 eV in the final-state part alone), 0.05 eV for C (1%; 10 molecules; 0.03 eV in the final-state part alone), 0.03 eV for O (2%; 8 molecules; 0.05 eV in the final-state part alone) and 0.18 eV for Si (7%; 6 molecules; 0.11 eV in the final-state part alone). In tests on a few insulators and semiconductors, a line moved by 0.03 eV on average and 0.16 at most with the holes twice as far apart, at the same coverage (21 holes, in PBEsol); by 0.03 eV on average and 0.10 at most with a thicker slab (9 holes, in PBEsol); by 0.01 eV on average and 0.08 at most with a finer k-mesh (15 holes, in PBEsol); by 0.03 eV on average and 0.13 at most with a cutoff of 600 eV and exact projectors (9 holes, in r²SCAN). Between our thin slabs of one compound, the distance of the substrate's own lines from each other varies by up to about 0.4 eV (0.7 in SrTiO₃). No shift of a surface species from a free molecule was checked against measurements, and such a one also has the error of the face's vacuum level. The lines are for this coverage, and include the field of the species in the other cells. In three PBEsol tests outside metals, a quarter of the coverage moved a line by 0.14 to 0.37 eV, or 14 to 27% of the species' change to the vacuum level. A line also depends on its structure: bonds 0.02 Å shorter moved one molecule's Hf 4f by 0.22 eV.", "doubts_on_the_structure": ["It counts as whole, but has 4 Sc–C bonds stretched by over 18%, and so has gone part of the way to a reaction."], "substrate": {"about": "Its own lines are of a hole on one atom near the clean slab's middle, which is only 4 Å under its outermost atoms, moved by their initial-state shifts to the mean of that element's atoms there.", "binding_energy_eV": {"Si 2p3/2": {"r²SCAN": 108.64, "HSE06": 108.69, "PBEsol": 108.4}, "O 1s": {"r²SCAN": 537.97, "HSE06": 537.95, "PBEsol": 537.94}}, "electronic_permittivity_in_the_slab's_middle_in_r²SCAN": 2.2, "change_of_the_vacuum_level_from_the_clean_face's_in_r²SCAN_eV": 0.01}, "lines": [{"line": "Sc 2p3/2", "atom": "Sc1", "which_is": "Sc in ScCp3, bonded to 11 C, and to O of the surface", "atoms_like_it_with_itself": 1, "bond_lengths_ang": {"C": "2.43 to 2.53", "surface O": [2.34]}, "height_over_the_clean_face's_outermost_heavy_atom_ang": 2.2, "binding_energy_eV": {"r²SCAN": 405.04, "HSE06": 405.09, "PBEsol": 404.85}, "shifts": [{"from": "free ScCp3's Sc bonded to 15 C", "eV": {"r²SCAN": -0.7, "HSE06": -0.65, "PBEsol": -0.76}, "initial-state_part_in_r²SCAN_eV": -0.18, "final-state_part_in_r²SCAN_eV": -0.52}], "in_r²SCAN": {"bader_charge_without_and_with_the_hole_e": [1.8, 1.64], "species'_gain_of_bader_electrons_with_the_hole": 0.09, "correction_for_the_hole's_images_already_included_eV": 2.29}}, {"line": "C 1s", "atom": "C2", "which_is": "C in ScCp3, bonded to H, 2 C and Sc", "atoms_like_it_with_itself": 1, "bond_lengths_ang": {"H": [1.08], "C": [1.42, 1.43], "Sc": [2.43]}, "height_over_the_clean_face's_outermost_heavy_atom_ang": 1.3, "binding_energy_eV": {"r²SCAN": 288.45, "HSE06": 288.47, "PBEsol": 288.56}, "shifts": [{"from": "free ScCp3's C bonded to H, 2 C and Sc", "eV": {"r²SCAN": -1.15, "HSE06": -1.2, "PBEsol": -1.16}, "initial-state_part_in_r²SCAN_eV": -0.54, "final-state_part_in_r²SCAN_eV": -0.61}], "in_r²SCAN": {"bader_charge_without_and_with_the_hole_e": [-0.33, -1.33], "species'_gain_of_bader_electrons_with_the_hole": 0.07, "correction_for_the_hole's_images_already_included_eV": 2.24}}, {"line": "C 1s", "atom": "C3", "which_is": "C in ScCp3, bonded to H, 2 C and Sc", "atoms_like_it_with_itself": 10, "bond_lengths_ang": {"H": [1.08], "C": [1.41, 1.41], "Sc": [2.49]}, "height_over_the_clean_face's_outermost_heavy_atom_ang": 3.5, "binding_energy_eV": {"r²SCAN": 289.32, "HSE06": 289.38, "PBEsol": 289.39}, "shifts": [{"from": "free ScCp3's C bonded to H, 2 C and Sc", "eV": {"r²SCAN": -0.29, "HSE06": -0.28, "PBEsol": -0.33}, "initial-state_part_in_r²SCAN_eV": 0.19, "final-state_part_in_r²SCAN_eV": -0.48}], "in_r²SCAN": {"bader_charge_without_and_with_the_hole_e": [-0.2, -1.3], "species'_gain_of_bader_electrons_with_the_hole": 0.06, "range_of_the_like_atoms'_initial-state_shifts_from_this_one_eV": [-0.15, 0.09], "correction_for_the_hole's_images_already_included_eV": 2.32}}, {"line": "C 1s", "atom": "C4", "which_is": "C in ScCp3, bonded to H and 2 C", "atoms_like_it_with_itself": 4, "bond_lengths_ang": {"H": [1.08], "C": [1.39, 1.42]}, "height_over_the_clean_face's_outermost_heavy_atom_ang": 2.6, "binding_energy_eV": {"r²SCAN": 288.51, "HSE06": 288.54, "PBEsol": 288.6}, "shifts": [{"from": "free ScCp3's C bonded to H, 2 C and Sc", "eV": {"r²SCAN": -1.1, "HSE06": -1.13, "PBEsol": -1.12}, "initial-state_part_in_r²SCAN_eV": -0.54, "final-state_part_in_r²SCAN_eV": -0.56}], "in_r²SCAN": {"bader_charge_without_and_with_the_hole_e": [-0.04, -1.26], "species'_gain_of_bader_electrons_with_the_hole": 0.08, "range_of_the_like_atoms'_initial-state_shifts_from_this_one_eV": [-0.01, 0.13], "correction_for_the_hole's_images_already_included_eV": 2.26}}, {"line": "O 1s", "atom": "O5", "which_is": "surface O bonded to H and Si, and to Sc of the species", "atoms_like_it_with_itself": 1, "bond_lengths_ang": {"H": [0.97], "Si": [1.65], "species Sc": [2.34]}, "height_over_the_clean_face's_outermost_heavy_atom_ang": 0.2, "binding_energy_eV": {"r²SCAN": 538.93, "HSE06": 538.93, "PBEsol": 538.83}, "shifts": [{"from": "the substrate's own line", "eV": {"r²SCAN": 0.95, "HSE06": 0.98, "PBEsol": 0.89}, "initial-state_part_in_r²SCAN_eV": 0.91, "final-state_part_in_r²SCAN_eV": 0.04}], "in_r²SCAN": {"bader_charge_without_and_with_the_hole_e": [-1.5, null], "correction_for_the_hole's_images_already_included_eV": 2.15}}], "agreement_of_the_functionals": {"shifts_whose_sign_they_agree_on": 5, "shifts_whose_sign_they_disagree_on": 0, "their_mean_span": "0.07 eV, or 8% of the shifts' mean size"}, "clean_face's_top_atoms'_binding_energies_in_r²SCAN_eV": ["O bonded to H and Si, 0.3 Å deep: 538.52", "O bonded to 2 Si, 1.3 Å deep: 538.13", "O bonded to 2 Si, 1.9 Å deep: 538.04", "O bonded to 2 Si, 2.9 Å deep: 537.98"], "structure": {"about": "In Å, with z along the outward normal. The atoms with lines are numbered, and the rest of the species and the slab's nearest atoms follow.", "cell_ang": [[12.857, 0.0, 0.0], [-2.052, 12.692, 0.0], [0.0, 0.0, 24.0]], "atoms": ["Sc1 0.00 0.00 0.00", "C2 0.55 2.16 -0.97", "C3 2.14 -0.35 1.24", "C4 0.03 3.97 0.32", "O5 -0.84 -0.79 -2.03", "C -2.40 0.62 0.35", "C -2.35 -0.78 0.50", "C -1.55 -1.08 1.63", "C -1.11 0.14 2.18", "C -1.64 1.19 1.39", "H -2.92 1.17 -0.42", "H -2.87 -1.51 -0.11", "H -1.33 -2.07 2.00", "H -0.48 0.26 3.05", "H -1.45 2.25 1.52", "C -0.67 2.71 -1.44", "C 0.99 2.97 0.13", "C -1.00 3.80 -0.64", "H -1.26 2.34 -2.28", "H 1.22 1.56 -1.57", "H 1.91 2.85 0.68", "H 0.05 4.72 1.10", "H -1.90 4.39 -0.71", "C 1.42 -2.02 -0.14", "C 2.07 -1.05 -0.94", "C 2.52 -0.02 -0.08", "C 1.48 -1.60 1.20", "H 0.96 -2.93 -0.50", "H 2.18 -1.07 -2.01", "H 3.06 0.86 -0.39", "H 2.33 0.24 2.12", "H 1.08 -2.13 2.05", "H -1.71 -1.16 -1.82", "Si -0.68 -0.32 -3.61", "H 0.52 4.72 -1.85", "O 0.61 0.62 -3.61", "H 0.30 -4.52 -2.18", "O 1.72 -2.69 -3.99", "O -4.64 2.05 -2.18", "O -2.03 0.47 -4.00", "O -3.12 3.75 -3.56", "O -0.53 -1.57 -4.63", "O -0.64 3.92 -4.44", "O -4.24 -1.37 -2.52", "O 2.68 -4.34 -2.23", "O 4.79 1.83 -2.51", "O 1.74 2.99 -4.09", "H -4.55 -0.48 -2.32", "Si 1.63 1.45 -4.55", "O 4.29 -2.58 -3.53", "O -0.60 -4.58 -2.51", "H -5.50 2.15 -1.78", "H 4.51 2.74 -2.37", "Si 3.02 -3.58 -3.63", "O 1.01 5.13 -2.60", "O 3.09 0.80 -4.37"]}, "run_times": ["the ground state of a slab in VASP, in PBEsol and then r²SCAN and then HSE06, with its answer to a field (143 atoms): 1,402 s on 16 vCPUs (Intel Xeon).", "a core hole of a slab in VASP, in PBEsol and then r²SCAN and then HSE06, 5 runs (143 atoms): 766 to 1,364 s each on 16 vCPUs (AMD EPYC, Intel Xeon)."]}